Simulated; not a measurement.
{"material": "amorphous In₅₀Sn₅₀ oxide", "family": "amorphous oxide semiconductors", "design": {"base": "Sn", "second": "In", "second_percent": 50, "third": null, "third_percent": 0, "fourth": null, "fourth_percent": 0}, "nominal_atomic_percent": {"In": 18.18, "O": 63.64, "Sn": 18.18}, "method": "One cell of this glass, which learned potentials quenched from the melt and DFT then relaxed. One cell's values scatter about the glass's. Springs kept the hot anions from pairing. So fast a quench leaves more disorder than a real glass has, and the composition may really crystallise or unmix. VASP then calculated the cells in r²SCAN+rVV10 at one k-point, without spin. A cell counts as relaxed if no force is over 0.15 eV/Å. A learned potential proposes how the ions follow a strain or a field, and directions in which it slides are pinned. That can leave one cell's modulus a fifth too high. The moduli are Voigt's averages, an upper bound. Neighbours are counted within 1.32 times the cation's usual distance to its three nearest anions, and their means are over the cations. The mean bond length averages each kind of bond's median. The formation energy is from the elements' crystals and molecules, whose runs had their own cutoff and k-meshes, with no correction. The electrons' responses are plain r²SCAN's. ε∞ is from our DFT code, by perturbation theory on a 3×3×3 mesh, with the cells as VASP had relaxed them. The ions' part of κ is VASP's, with Born charges from a finite field at one k-point. The spectrum is VASP's, of independent electrons on a 3×3×3 mesh, with the empty bands raised by HSE06's shift. Tauc's line is fitted where α is 30,000 to 200,000 per cm, and no gap is given where it ends well below the cells' lowest transitions. The index is at 633 nm, from our DFT code's ε∞, with that spectrum's dispersion.", "check_against_measurements": {"summary": "Against measurements on dense films and bulk glasses of oxides and oxynitrides, this method's mean error, and its root-mean-square error in a change, were: density 1% low and 5% (45 cases); Young's modulus 18% low and 21% (29 cases); index 1% high and 3% (34 cases); dielectric constant κ 3% low and 37% (76 cases); Tauc gap 13% low and 23% (31 cases, and 1 with no value). Over amorphous materials of all sorts, they were 1% high and 2% for 50 bond lengths, and 1% high and 13% for 53 coordination numbers. No formation energy or thermal conductivity was compared. Those cases had ε∞ from VASP's finite field at one k-point, so the index and κ with our DFT code's ε∞ haven't been compared with measurements.", "properties": {"density": {"bar": "met", "least_change_taken_as_resolved": "12%"}, "Young's modulus": {"bar": "missed, with an error in a change of 21% (23% among films), against a bar of 11% and 64% for predicting no change", "least_change_taken_as_resolved": "26%"}, "refractive index": {"bar": "missed, with an error in a change of 4.1% among films, against a bar of 3.5% and 19% for predicting no change", "least_change_taken_as_resolved": "7%"}, "dielectric constant κ": {"bar": "missed, with an error in a change of 37% (45% among films), against a bar of 15% and 90% for predicting no change", "least_change_taken_as_resolved": "57%"}, "mean bond length": {"bar": "missed, with an error in a change of 2.7% among films, against a bar of 2% and 22% for predicting no change", "least_change_taken_as_resolved": "4%"}, "mean coordination number": {"bar": "missed, with an error in a change of 13% (15% among films), against a bar of 10% and 69% for predicting no change", "least_change_taken_as_resolved": "17%"}}}, "atoms_in_the_cell": {"In": 18, "O": 63, "Sn": 18}, "density_g_per_cm3": 6.751, "youngs_modulus_gpa": 118.809, "mean_coordination": 5.694, "mean_bond_length_angstrom": 2.106, "formation_energy_ev_per_atom": -1.757, "static_dielectric_constant": 14.456, "refractive_index": 2.194, "bulk_modulus_gpa": 119.908, "shear_modulus_gpa": 44.502, "electronic_dielectric_constant": 4.483, "hse06_gap_between_levels_at_gamma_ev": 1.913, "failures": [], "structure_from_the_learned_potential": {"cubic_cell_side_angstrom": 10.873, "positions_angstrom": {"In": [[7.967, 1.823, 0.599], [0.834, 5.364, 6.279], [3.445, 5.261, 4.502], [0.758, 1.55, 0.668], [4.126, 6.617, 0.93], [8.509, 5.238, 10.031], [3.809, 6.368, 8.305], [9.153, 7.434, 7.042], [1.545, 9.344, 1.318], [6.766, 2.925, 4.157], [5.612, 3.464, 10.276], [7.235, 9.572, 5.199], [1.189, 9.079, 8.024], [3.857, 9.839, 10.031], [1.142, 8.365, 4.817], [4.251, 9.286, 6.949], [6.468, 7.99, 9.165], [6.992, 0.603, 8.183]], "O": [[0.661, 3.523, 3.116], [2.136, 6.087, 0.307], [5.572, 9.884, 8.7], [8.243, 10.872, 1.682], [2.71, 0.273, 0.599], [7.024, 4.452, 6.659], [5.579, 5.092, 0.715], [2.632, 1.029, 5.708], [5.497, 10.616, 5.97], [4.548, 7.624, 9.996], [1.707, 5.699, 8.475], [8.423, 1.838, 7.036], [1.828, 3.369, 0.289], [10.743, 3.835, 7.562], [3.427, 5.148, 2.457], [3.067, 8.096, 2.066], [5.539, 2.069, 8.511], [8.229, 9.942, 7.069], [3.643, 10.549, 3.217], [4.615, 4.604, 8.941], [5.682, 1.816, 0.57], [7.965, 6.643, 8.615], [10.761, 10.506, 0.601], [7.623, 7.553, 5.592], [5.174, 2.551, 5.584], [6.051, 9.497, 3.536], [6.009, 4.922, 4.033], [8.529, 8.663, 2.834], [0.2, 1.816, 5.865], [8.19, 6.253, 0.904], [7.695, 3.393, 10.007], [7.572, 3.536, 2.183], [1.629, 6.36, 4.604], [4.726, 7.039, 4.667], [3.054, 9.107, 5.145], [0.707, 1.868, 9.359], [8.393, 0.427, 9.783], [2.674, 2.951, 7.984], [8.835, 3.157, 4.568], [10.392, 7.924, 0.496], [2.137, 3.819, 5.361], [2.829, 10.61, 8.215], [10.227, 8.346, 8.933], [0.303, 7.67, 6.635], [5.513, 7.42, 7.338], [0.552, 0.768, 2.893], [9.843, 2.617, 1.188], [9.615, 5.572, 6.067], [5.857, 7.409, 2.04], [1.858, 8.677, 10.137], [7.643, 8.744, 10.752], [10.714, 5.467, 1.87], [10.52, 9.863, 4.989], [8.437, 0.316, 4.494], [5.775, 1.328, 3.29], [0.121, 10.782, 7.651], [4.356, 5.169, 6.428], [2.836, 7.97, 7.586], [5.166, 10.04, 0.891], [10.565, 5.188, 10.001], [3.236, 2.154, 3.182], [8.63, 5.752, 3.357], [0.261, 8.593, 2.855]], "Sn": [[9.784, 10.4, 3.107], [1.667, 4.712, 1.753], [6.816, 5.548, 2.243], [0.71, 6.927, 10.048], [9.395, 9.626, 10.324], [1.607, 1.296, 7.527], [8.941, 3.747, 6.543], [1.095, 3.832, 9.213], [4.357, 0.915, 1.769], [4.249, 8.622, 3.569], [4.368, 0.911, 4.708], [1.503, 2.122, 4.305], [9.545, 3.916, 2.774], [4.604, 3.357, 7.315], [6.865, 9.258, 1.699], [9.637, 0.386, 6.206], [9.636, 7.121, 2.183], [6.189, 6.134, 5.819]]}}, "structure_relaxed_by_dft": {"cubic_cell_side_angstrom": 10.863, "positions_angstrom": {"In": [[7.964, 1.822, 0.597], [0.839, 5.366, 6.275], [3.446, 5.25, 4.498], [0.757, 1.551, 0.672], [4.126, 6.611, 0.921], [8.496, 5.233, 10.021], [3.814, 6.36, 8.298], [9.148, 7.44, 7.023], [1.549, 9.346, 1.318], [6.773, 2.9, 4.153], [5.604, 3.457, 10.265], [7.23, 9.558, 5.188], [1.196, 9.066, 8.009], [3.855, 9.822, 10.02], [1.139, 8.349, 4.802], [4.254, 9.281, 6.939], [6.475, 7.996, 9.148], [6.982, 0.604, 8.172]], "O": [[0.66, 3.528, 3.127], [2.133, 6.084, 0.308], [5.57, 9.884, 8.692], [8.221, 0.018, 1.697], [2.701, 0.287, 0.593], [7.018, 4.446, 6.672], [5.579, 5.086, 0.709], [2.625, 1.022, 5.709], [5.499, 10.611, 5.96], [4.558, 7.629, 9.986], [1.711, 5.693, 8.464], [8.403, 1.829, 7.029], [1.823, 3.372, 0.295], [10.733, 3.816, 7.562], [3.44, 5.14, 2.453], [3.059, 8.087, 2.057], [5.534, 2.067, 8.502], [8.225, 9.908, 7.07], [3.624, 10.537, 3.209], [4.601, 4.598, 8.939], [5.673, 1.819, 0.578], [7.972, 6.648, 8.608], [10.74, 10.498, 0.609], [7.625, 7.539, 5.566], [5.167, 2.545, 5.578], [6.039, 9.495, 3.533], [6.013, 4.905, 4.036], [8.518, 8.664, 2.828], [0.194, 1.807, 5.866], [8.184, 6.243, 0.909], [7.689, 3.381, 10.0], [7.567, 3.536, 2.182], [1.619, 6.341, 4.564], [4.728, 7.028, 4.654], [3.051, 9.09, 5.146], [0.7, 1.862, 9.358], [8.387, 0.426, 9.767], [2.674, 2.941, 7.986], [8.843, 3.161, 4.569], [10.369, 7.909, 0.483], [2.138, 3.814, 5.37], [2.829, 10.606, 8.212], [10.218, 8.334, 8.906], [0.317, 7.65, 6.621], [5.524, 7.416, 7.323], [0.543, 0.77, 2.9], [9.836, 2.612, 1.197], [9.608, 5.567, 6.073], [5.854, 7.409, 2.034], [1.856, 8.674, 10.131], [7.64, 8.745, 10.744], [10.707, 5.468, 1.867], [10.498, 9.843, 4.988], [8.422, 0.332, 4.494], [5.763, 1.322, 3.282], [0.114, 10.764, 7.655], [4.355, 5.165, 6.422], [2.846, 7.963, 7.584], [5.152, 10.04, 0.892], [10.554, 5.176, 9.991], [3.219, 2.161, 3.169], [8.629, 5.758, 3.363], [0.257, 8.588, 2.844]], "Sn": [[9.767, 10.396, 3.104], [1.672, 4.713, 1.762], [6.805, 5.545, 2.245], [0.708, 6.919, 10.037], [9.395, 9.615, 10.295], [1.6, 1.29, 7.532], [8.934, 3.74, 6.55], [1.095, 3.83, 9.206], [4.341, 0.924, 1.768], [4.243, 8.61, 3.562], [4.361, 0.906, 4.703], [1.497, 2.123, 4.311], [9.537, 3.924, 2.77], [4.59, 3.351, 7.308], [6.854, 9.264, 1.693], [9.624, 0.38, 6.209], [9.625, 7.119, 2.179], [6.191, 6.122, 5.81]]}}, "run_times": ["melt and quench on the learned potential PET-MAD-S 1.6 (99 atoms): 2,568 s on 16 vCPUs (Intel Xeon).", "r²SCAN response to a field in our DFT code, 4 runs (99 atoms): 30 to 33 s each on one H100."]}